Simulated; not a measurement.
{"material": "amorphous Hf₆₇Al₂₇Zr₆ oxide", "nominal_atomic_percent": {"Al": 9.42, "Hf": 23.39, "O": 65.1, "Zr": 2.09}, "how_its_cells_were_made": "The learned potential PET-MAD-S 1.6 cooled 6 melts of about 102 atoms (starting temperature 4000 to 4500 K) at 87 to 99 K/ps, with its pressure corrected to DFT's, to 45% of their starting temperature, and then to 300 K in a few ps. VASP, in r²SCAN+rVV10 without spin, then relaxed each glass's atoms and volume at 0 K. Springs kept the hot anions from pairing. So fast a quench leaves more disorder than a real glass has, and the composition may really crystallise or unmix.", "cell": "Number 1 of 6. One cell's values scatter about the glass's.", "atoms_in_the_cell": {"Al": 10, "Hf": 24, "O": 67, "Zr": 2}, "structure": {"method": "A learned potential's quench, last relaxed in r²SCAN+rVV10 by our DFT code.", "cubic_cell_side_angstrom": 10.7, "positions_angstrom": {"Al": [[3.96, 4.18, 9.54], [1.77, 10.17, 1.82], [8.23, 7.73, 5.36], [3.85, 2.99, 6.99], [8.63, 9.95, 7.55], [6.05, 2.81, 0.94], [6.17, 8.08, 9.09], [8.58, 2.85, 2.95], [3.69, 4.49, 2.17], [5.43, 5.88, 0.28]], "Hf": [[3.31, 0.91, 10.02], [6.92, 0.27, 10.48], [1.4, 5.51, 10.4], [5.0, 8.02, 6.45], [5.19, 6.73, 3.8], [1.65, 6.43, 2.82], [0.07, 7.48, 7.8], [3.2, 8.16, 10.12], [10.29, 0.8, 4.66], [8.36, 2.31, 7.11], [8.74, 5.9, 2.08], [1.33, 2.67, 1.75], [10.15, 8.75, 3.09], [9.62, 9.06, 10.57], [9.42, 2.36, 10.67], [2.42, 9.39, 5.06], [6.5, 5.05, 7.04], [6.75, 8.15, 1.47], [0.69, 3.41, 8.12], [2.33, 3.62, 4.57], [6.17, 2.24, 4.57], [1.04, 10.6, 7.75], [9.79, 5.13, 5.29], [4.77, 10.44, 2.34]], "O": [[7.6, 0.52, 8.42], [9.73, 2.29, 8.7], [4.78, 4.16, 7.92], [7.81, 3.98, 8.31], [3.36, 9.83, 0.75], [9.08, 8.4, 6.79], [2.06, 4.68, 1.52], [5.18, 10.49, 9.49], [0.95, 2.37, 3.87], [10.69, 6.25, 1.66], [2.46, 7.22, 1.17], [4.44, 7.89, 8.4], [8.52, 1.84, 4.37], [1.77, 0.98, 0.88], [1.48, 7.28, 9.35], [6.56, 9.04, 7.56], [3.34, 5.41, 3.71], [7.45, 8.94, 10.13], [0.88, 5.01, 4.18], [1.36, 0.37, 5.77], [10.16, 9.68, 8.67], [9.16, 9.73, 4.44], [5.07, 5.52, 1.99], [6.51, 8.11, 5.09], [9.56, 0.55, 6.65], [6.67, 1.24, 6.27], [8.93, 4.47, 3.46], [2.41, 9.9, 9.08], [10.02, 3.39, 6.39], [8.13, 6.04, 6.11], [0.54, 3.37, 10.69], [6.74, 6.41, 8.62], [5.3, 7.72, 0.03], [3.37, 2.84, 10.53], [3.72, 7.84, 4.86], [9.41, 7.03, 4.1], [3.26, 2.91, 2.78], [9.91, 2.26, 1.96], [1.36, 8.73, 6.81], [5.58, 4.14, 10.58], [0.49, 9.12, 1.1], [5.14, 1.26, 0.89], [1.23, 8.1, 3.87], [5.25, 6.02, 5.8], [6.73, 10.13, 1.64], [8.81, 4.37, 0.58], [10.46, 5.12, 9.04], [4.11, 9.89, 6.31], [3.74, 5.81, 10.24], [8.81, 8.17, 1.63], [0.45, 10.55, 3.1], [7.4, 2.22, 10.7], [4.4, 2.99, 5.31], [6.78, 2.93, 2.6], [4.11, 1.58, 8.01], [7.19, 3.6, 5.84], [5.39, 0.61, 3.94], [9.43, 7.32, 9.49], [7.29, 6.29, 0.5], [2.93, 10.2, 3.25], [2.24, 4.46, 8.89], [2.16, 3.34, 6.55], [5.08, 8.41, 2.64], [0.27, 6.04, 6.57], [7.06, 6.73, 2.98], [1.57, 1.61, 8.66], [9.06, 0.28, 0.13]], "Zr": [[5.49, 0.19, 7.48], [8.45, 5.49, 9.57]]}}, "density": {"method": "The volume that VASP's r²SCAN+rVV10 gave after the learned potential's quench.", "known_error": "It was 4% from the measured density (root mean square) in 45 oxide glasses and dense films.", "g_per_cm3": 7.87}, "thermal_conductivity": {"method": "Calculated by the harmonic theory of Allen and Feldman, in r²SCAN+rVV10 without spin, by our plane-wave PAW DFT code. That relaxed the cell's atoms again at its volume, to 0.003 eV/Å, and found its force constants by perturbation theory, at 500 eV and Γ. They were interpolated to 4×4×4 wavevectors, with the long-ranged forces of the Born charges. A mode's diffusivity sums its couplings to the others by the heat flux, and we gave that sum's delta function a Gaussian's standard deviation of 1.2 meV, which is four spacings of the lower half of the modes. The modes have Bose–Einstein statistics, and the structure is frozen at every temperature. Anharmonicity, the long free paths of sound waves, any electrons' heat and a film's interfaces are left out.", "known_error": "It usually reads low, and it failed its check on films. For about 55 bulk oxide glasses at room temperature, it gave a median 0.8 of the measured value, and 0.65 to 1.1 for eight in ten. About a quarter of those were measured as diffusivities, which we multiplied by our own heat capacities. For 19 oxide and nitride films the median was 0.8 too, but that range was 0.5 to 1.6, and it predicted the changes between one laboratory's films no better than assuming none. In–Zn and In–Ga–Zn oxides read 0.45 to 0.75, and no oxide of Hf or Zr could be checked. Other temperatures are nearly unchecked, and the cold values can be much lower still, as Si₃N₄'s was at 100 K.", "cautions": ["Some of these results are doubtful; see the notes after them."], "at_300_k_w_per_m_k": 0.845, "along_x_y_and_z_at_300_k_w_per_m_k": [0.838, 0.827, 0.871], "by_temperature_w_per_m_k": {"100 K": 0.39, "150 K": 0.552, "200 K": 0.68, "250 K": 0.775, "300 K": 0.845, "400 K": 0.935, "500 K": 0.986, "600 K": 1.02}, "notes_on_the_results": {"cautions": ["In this cell, some interpolated modes away from Γ are imaginary, and are left out."]}}, "dielectric_response": {"method": "Perturbation theory in r²SCAN+rVV10 by our DFT code, on a shifted 2×2×2 mesh, with the ions' part from the harmonic modes at Γ. One soft mode can dominate that part in a cell.", "known_error": "These weren't themselves checked against measurements. In 356 oxide cells both constants were a median 2% above those of a method in VASP, whose static constant erred by about 25% against measured oxides. That one was 1.6 to 1.8 times too high for five of nine films with much La or Zr, and only 0.4 to 0.6 of the four highest measured constants, those of Nb₂O₅, SrTa₂O₆, LaLuO₃ and a bismuth borate.", "electronic_dielectric_constant": 4.05, "static_dielectric_constant": 22.6, "mean_born_charges_e": {"Al": 2.98, "Hf": 4.95, "O": -2.36, "Zr": 4.83}}, "run_times": ["r²SCAN+rVV10 relaxation, perturbation theory with a field and Allen–Feldman sums in our DFT code (103 atoms): 786 s on 16 vCPUs (AMD EPYC)."]}